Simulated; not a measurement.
{"formula": "ZrSb(PO4)3", "space_group": "R3c", "property": "spin–orbit splittings at the band edges", "method": {"name": "r²SCAN with spin–orbit coupling", "program": "dft", "known_error": "In our tests on 11 semiconductors with no atom heavier than tellurium, r²SCAN's split-off energies were typically 5% under the measured ones (in Carrier and Wei, arXiv:cond-mat/0403409), while its gaps are usually too narrow, and its spin splittings have had only one test against measurement (Sakano et al., arXiv:1205.3005)."}, "notes": ["The bands, and so the gap, were made self-consistent with spin–orbit coupling, with no atom moved.", "The remaining notes are on the crystal's structure and ground state.", "The gap in r²SCAN is typically 20 to 30% too narrow, by our tests."], "values": {"r²SCAN_gap_without_the_coupling_eV": 3.27, "r²SCAN_gap_with_the_coupling_eV": 3.28, "valence_top_at": "Γ", "conduction_bottom_at": "Γ", "valence_spin_splitting_meV": 0, "valence_spin_splitting_coefficient_α_eV_Å": "under 0.05", "conduction_spin_splitting_meV": 0, "conduction_spin_splitting_coefficient_α_eV_Å": "under 0.05"}, "structure": {"cell": {"a": 8.722, "c": 22.303}, "sites": [["Zr", "6a", 0, 0, 0.0009], ["Sb", "6a", 0, 0, 0.2173], ["P", "18b", 0.0627, 0.3733, 0.2795], ["O", "18b", 0.0122, 0.1914, 0.5583], ["O", "18b", 0.0592, 0.1956, 0.2725], ["O", "18b", 0.1318, 0.4555, 0.6232], ["O", "18b", 0.1815, 0.4547, 0.336]], "relaxed_in": "r²SCAN", "starting_structure": "a guess, made by putting other elements into another crystal's structure, and relaxing or resizing it with learned potentials"}, "ground_state": {"method": "r²SCAN", "program": "dft", "energy_above_hull_meV_per_atom": 3, "magnetic_order": "none"}, "notes_on_the_results": {"notes": ["Without the coupling, the valence edge at Γ has three levels within 34 meV. With it, the second pair of levels there lies 27 meV lower than the first, and the third 43 meV lower. The closest fit to one threefold level has a split-off energy of 19 meV. That doesn't count as a value, since unrelated levels can fit so small an energy by chance.", "Without the coupling, the conduction edge isn't a threefold level that lies clear of the other bands, so it gets no split-off energy.", "Spins at the valence edge: the band's two branches lie within 1 meV of each other. Near Γ they have no splitting that is linear in k, or one with a coefficient under 0.05 eV Å. The fit gives about 0.008, which is too small to be resolved here.", "Spins at the conduction edge: the band's two branches lie within 1 meV of each other. Near Γ they have no splitting that is linear in k, or one with a coefficient under 0.05 eV Å. The fit gives about 0.018, which is too small to be resolved here."]}, "run_times": {"this_property": ["r²SCAN+SOC single point with band energies (34 atoms, 25 k-points, with a search for the band edges over many further k-points): 1.9 min on 16 vCPUs (AMD EPYC)."]}}